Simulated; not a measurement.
{"formula": "Tl3Cr2Cl9", "space_group": "P6_3/mmc", "property": "band gap", "method": {"name": "HSE06, without phonons or spin–orbit coupling, but for the values that name the coupling", "program": "dft", "known_error": "In our tests on 44 magnetic insulators of 3d metals, HSE06 missed the measured gap, mostly an edge of absorption, by 0.7 eV on average, and was usually too wide."}, "notes": ["Whether the gap is direct is judged in the zone of the magnetic cell, which is twice as large as the crystal's primitive cell and folds its bands.", "Excitations within a partly filled d shell can absorb light far below this gap.", "That is with the moments along c, and is only an estimate, since a magnet's band edges may be other states in the two methods.", "The remaining notes are on the crystal's structure and ground state.", "r²SCAN+U+rVV10 can choose the wrong magnetic order, or give one to a crystal that really has none."], "structure": {"cell": {"a": 6.837, "c": 17.194}, "sites": [["Tl", "2b", 0, 0, 0.25], ["Tl", "4f", "1/3", "2/3", 0.0655], ["Cr", "4f", "1/3", "2/3", 0.6604], ["Cl", "6h", 0.509, 0.018, 0.25], ["Cl", "12k", 0.1718, 0.3436, 0.5876]], "relaxed_in": "r²SCAN+U+rVV10 (U = 1 eV on Cr)", "starting_structure": "a calculated one from the Alexandria database"}, "values": {"band_gap_eV": 3.57, "gap_type": "direct", "least_direct_gap_eV": 3.57, "band_gap_with_spin_orbit_eV": 3.56, "sizes_of_the_largest_moments_within_atomic_spheres_μB": {"Cr": 2.7}}, "ground_state": {"method": "r²SCAN+U+rVV10", "program": "dft", "energy_above_hull_meV_per_atom": 0, "band_gap_eV": 2.62, "band_gap_with_spin_orbit_eV": 2.6, "magnetic_order": "antiferromagnetic"}, "notes_on_the_results": {"notes": ["The gap with spin–orbit coupling is HSE06's, less the 0.01 eV that the coupling takes from the gap in r²SCAN+U+rVV10 on this structure."]}, "run_times": {"this_property": ["HSE06 single point with band energies (56 atoms, 4 k-points, bands at 2 k-points, spin-polarised): 54 s on 32 vCPUs (AMD EPYC)."]}}